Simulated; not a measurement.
{"series": "Responses to fields and strains: ZrO2 with n Ge on cation sites and 2 uncompensated anion vacancies, in a cell of 32 formula units, stress-free", "what_changes": "the number n", "about": "These values are gathered from the members' own records, and the series may have further members that aren't given here. A pair of members is compared in the methods that have both. The methods disagree on it if two put it in opposite orders, each by more than any stated margin, and it's otherwise too close to tell if one is within that margin. Signs are counted likewise. A percentage is null where the mean size is within the margin. Agreement between methods doesn't show that they're right.", "quantities": [{"quantity": "the polar phase's mean static permittivity", "methods_and_checks": ["DFT, for one domain at 0 K, from structures that the learned potential PET-MAD proposed. Each functional has its own relaxations. Against measurements, the static permittivity of stress-free cells in r²SCAN+rVV10 had errors of −31 to +145% (8 values) in HfO2 and its alloys and −11 to +27% (6 values) in ZrO2 and its alloys."], "members": [{"member": "n = 0 (Zr32O62)", "r²SCAN+rVV10": 25.0, "r²SCAN": 25.8, "PBEsol": 26.2, "LDA": 24.5, "HSE06": 24.7}, {"member": "n = 1 (Zr31GeO62)", "r²SCAN+rVV10": 25.4, "r²SCAN": 26.2, "PBEsol": 26.8, "LDA": 25.2, "HSE06": 25.2}, {"member": "n = 2 (Zr30Ge2O62)", "r²SCAN+rVV10": 26.4, "r²SCAN": 26.1, "PBEsol": 30.9, "LDA": 30.0, "HSE06": 25.1}], "agreement": {"margin": 0.3, "all methods": {"on_each_member's_sign": {"agree": 3, "disagree": 0}, "on_each_pair's_order": {"agree": 1, "disagree": 0, "too_close_to_tell": 2}}, "r²SCAN against r²SCAN+rVV10": {"on_each_member's_sign": {"agree": 3, "disagree": 0}, "on_each_pair's_order": {"agree": 1, "disagree": 0, "too_close_to_tell": 2}, "mean_difference": 0.433, "mean_absolute_difference_as_percent_of_the_mean_size": 2.5, "mean_absolute_difference_in_changes_between_members_as_percent_of_their_mean_size": 78.6}, "PBEsol against r²SCAN+rVV10": {"on_each_member's_sign": {"agree": 3, "disagree": 0}, "on_each_pair's_order": {"agree": 3, "disagree": 0}, "mean_difference": 2.37, "mean_absolute_difference_as_percent_of_the_mean_size": 9.2, "mean_absolute_difference_in_changes_between_members_as_percent_of_their_mean_size": 235.7}, "LDA against r²SCAN+rVV10": {"on_each_member's_sign": {"agree": 3, "disagree": 0}, "on_each_pair's_order": {"agree": 3, "disagree": 0}, "mean_difference": 0.967, "mean_absolute_difference_as_percent_of_the_mean_size": 5.6, "mean_absolute_difference_in_changes_between_members_as_percent_of_their_mean_size": 292.9}, "HSE06 against r²SCAN+rVV10": {"on_each_member's_sign": {"agree": 3, "disagree": 0}, "on_each_pair's_order": {"agree": 2, "disagree": 0, "too_close_to_tell": 1}, "mean_difference": -0.6, "mean_absolute_difference_as_percent_of_the_mean_size": 2.3, "mean_absolute_difference_in_changes_between_members_as_percent_of_their_mean_size": 78.6}}}, {"quantity": "the polar phase's e33, in C/m²", "methods_and_checks": ["DFT, for one domain at 0 K, from structures that the learned potential PET-MAD proposed. Each functional has its own relaxations. Signs are for an axis along the polarisation, as counted from the fluorite structure. This quantity wasn't checked against measurements in HfO2 or ZrO2."], "members": [{"member": "n = 0 (Zr32O62)", "r²SCAN+rVV10": -2.02, "r²SCAN": -1.82, "PBEsol": -1.91, "LDA": -2.17, "HSE06": -1.71}, {"member": "n = 1 (Zr31GeO62)", "r²SCAN+rVV10": -1.66, "r²SCAN": -1.44, "PBEsol": -1.59, "LDA": -1.87, "HSE06": -1.34}, {"member": "n = 2 (Zr30Ge2O62)", "r²SCAN+rVV10": -1.94, "r²SCAN": -1.49, "PBEsol": -1.77, "LDA": -2.8, "HSE06": -1.34}], "agreement": {"margin": 0.015, "all methods": {"on_each_member's_sign": {"agree": 3, "disagree": 0}, "on_each_pair's_order": {"agree": 1, "disagree": 1, "too_close_to_tell": 1}}, "r²SCAN against r²SCAN+rVV10": {"on_each_member's_sign": {"agree": 3, "disagree": 0}, "on_each_pair's_order": {"agree": 3, "disagree": 0}, "mean_difference": 0.29, "mean_absolute_difference_as_percent_of_the_mean_size": 15.5, "mean_absolute_difference_in_changes_between_members_as_percent_of_their_mean_size": 69.4}, "PBEsol against r²SCAN+rVV10": {"on_each_member's_sign": {"agree": 3, "disagree": 0}, "on_each_pair's_order": {"agree": 3, "disagree": 0}, "mean_difference": 0.117, "mean_absolute_difference_as_percent_of_the_mean_size": 6.2, "mean_absolute_difference_in_changes_between_members_as_percent_of_their_mean_size": 27.8}, "LDA against r²SCAN+rVV10": {"on_each_member's_sign": {"agree": 3, "disagree": 0}, "on_each_pair's_order": {"agree": 2, "disagree": 1}, "mean_difference": -0.407, "mean_absolute_difference_as_percent_of_the_mean_size": 21.7, "mean_absolute_difference_in_changes_between_members_as_percent_of_their_mean_size": 197.2}, "HSE06 against r²SCAN+rVV10": {"on_each_member's_sign": {"agree": 3, "disagree": 0}, "on_each_pair's_order": {"agree": 2, "disagree": 0, "too_close_to_tell": 1}, "mean_difference": 0.41, "mean_absolute_difference_as_percent_of_the_mean_size": 21.9, "mean_absolute_difference_in_changes_between_members_as_percent_of_their_mean_size": 80.6}}}, {"quantity": "the polar phase's d33 with its plane clamped, in pm/V", "methods_and_checks": ["DFT, for one domain at 0 K, from structures that the learned potential PET-MAD proposed. Each functional has its own relaxations. Signs are for an axis along the polarisation, as counted from the fluorite structure. This quantity wasn't checked against measurements in HfO2 or ZrO2."], "members": [{"member": "n = 0 (Zr32O62)", "r²SCAN+rVV10": -6.04, "r²SCAN": -5.29, "PBEsol": -5.91, "LDA": -6.67, "HSE06": -4.7}, {"member": "n = 1 (Zr31GeO62)", "r²SCAN+rVV10": -4.86, "r²SCAN": -4.17, "PBEsol": -4.84, "LDA": -5.56, "HSE06": -3.69}, {"member": "n = 2 (Zr30Ge2O62)", "r²SCAN+rVV10": -6.17, "r²SCAN": -4.58, "PBEsol": -5.94, "LDA": -9.96, "HSE06": -3.93}], "agreement": {"margin": 0.05, "all methods": {"on_each_member's_sign": {"agree": 3, "disagree": 0}, "on_each_pair's_order": {"agree": 2, "disagree": 1}}, "r²SCAN against r²SCAN+rVV10": {"on_each_member's_sign": {"agree": 3, "disagree": 0}, "on_each_pair's_order": {"agree": 2, "disagree": 1}, "mean_difference": 1.01, "mean_absolute_difference_as_percent_of_the_mean_size": 17.8, "mean_absolute_difference_in_changes_between_members_as_percent_of_their_mean_size": 68.7}, "PBEsol against r²SCAN+rVV10": {"on_each_member's_sign": {"agree": 3, "disagree": 0}, "on_each_pair's_order": {"agree": 2, "disagree": 0, "too_close_to_tell": 1}, "mean_difference": 0.127, "mean_absolute_difference_as_percent_of_the_mean_size": 2.2, "mean_absolute_difference_in_changes_between_members_as_percent_of_their_mean_size": 16.0}, "LDA against r²SCAN+rVV10": {"on_each_member's_sign": {"agree": 3, "disagree": 0}, "on_each_pair's_order": {"agree": 3, "disagree": 0}, "mean_difference": -1.71, "mean_absolute_difference_as_percent_of_the_mean_size": 30.0, "mean_absolute_difference_in_changes_between_members_as_percent_of_their_mean_size": 241.2}, "HSE06 against r²SCAN+rVV10": {"on_each_member's_sign": {"agree": 3, "disagree": 0}, "on_each_pair's_order": {"agree": 2, "disagree": 1}, "mean_difference": 1.58, "mean_absolute_difference_as_percent_of_the_mean_size": 27.8, "mean_absolute_difference_in_changes_between_members_as_percent_of_their_mean_size": 81.7}}}, {"quantity": "the tetragonal phase's mean static permittivity", "methods_and_checks": ["DFT, for one domain at 0 K, from structures that the learned potential PET-MAD proposed. Each functional has its own relaxations. Against measurements, the static permittivity of stress-free cells in r²SCAN+rVV10 had errors of −31 to +145% (8 values) in HfO2 and its alloys and −11 to +27% (6 values) in ZrO2 and its alloys."], "members": [{"member": "n = 0 (Zr32O62)", "r²SCAN+rVV10": 47.7, "r²SCAN": 54.3, "PBEsol": 51.6, "LDA": 41.1, "HSE06": 50.4}, {"member": "n = 1 (Zr31GeO62)", "r²SCAN+rVV10": 44.7, "r²SCAN": 49.1, "PBEsol": 48.2, "LDA": 37.7, "HSE06": 46.7}, {"member": "n = 2 (Zr30Ge2O62)", "note": "In HSE06 the tetragonal cell has distorted with the cell's own period, and only 62% of the Hf and Zr that could have eight bonds keep them. That can halve its permittivity. The other methods are in a less distorted form.", "r²SCAN+rVV10": 39.7, "r²SCAN": 42.2, "PBEsol": 41.9, "LDA": 37.1, "HSE06": 35.5}], "agreement": {"margin": 0.4, "all methods": {"on_each_member's_sign": {"agree": 3, "disagree": 0}, "on_each_pair's_order": {"agree": 3, "disagree": 0}}, "r²SCAN against r²SCAN+rVV10": {"on_each_member's_sign": {"agree": 3, "disagree": 0}, "on_each_pair's_order": {"agree": 3, "disagree": 0}, "mean_difference": 4.5, "mean_absolute_difference_as_percent_of_the_mean_size": 10.2, "mean_absolute_difference_in_changes_between_members_as_percent_of_their_mean_size": 51.2}, "PBEsol against r²SCAN+rVV10": {"on_each_member's_sign": {"agree": 3, "disagree": 0}, "on_each_pair's_order": {"agree": 3, "disagree": 0}, "mean_difference": 3.2, "mean_absolute_difference_as_percent_of_the_mean_size": 7.3, "mean_absolute_difference_in_changes_between_members_as_percent_of_their_mean_size": 21.3}, "LDA against r²SCAN+rVV10": {"on_each_member's_sign": {"agree": 3, "disagree": 0}, "on_each_pair's_order": {"agree": 3, "disagree": 0}, "mean_difference": -5.4, "mean_absolute_difference_as_percent_of_the_mean_size": 12.3, "mean_absolute_difference_in_changes_between_members_as_percent_of_their_mean_size": 55.0}, "HSE06 against r²SCAN+rVV10": {"on_each_member's_sign": {"agree": 3, "disagree": 0}, "on_each_pair's_order": {"agree": 3, "disagree": 0}, "mean_difference": 0.167, "mean_absolute_difference_as_percent_of_the_mean_size": 6.7, "mean_absolute_difference_in_changes_between_members_as_percent_of_their_mean_size": 86.2}}}, {"quantity": "the monoclinic phase's mean static permittivity", "methods_and_checks": ["DFT, for one domain at 0 K, from structures that the learned potential PET-MAD proposed. Each functional has its own relaxations. Against measurements, the static permittivity of stress-free cells in r²SCAN+rVV10 had errors of −31 to +145% (8 values) in HfO2 and its alloys and −11 to +27% (6 values) in ZrO2 and its alloys."], "members": [{"member": "n = 0 (Zr32O62)", "note": "Its own record lists a doubt. In LDA the monoclinic phase's gap is under 0.6 eV, where a functional's error in the gap can weigh heavily on the responses.", "r²SCAN+rVV10": 20.1, "r²SCAN": 20.4, "PBEsol": 21.2, "LDA": 20.2, "HSE06": 19.4}, {"member": "n = 1 (Zr31GeO62)", "r²SCAN+rVV10": 19.6, "r²SCAN": 19.9, "PBEsol": 20.6, "LDA": 19.6, "HSE06": 19.1}, {"member": "n = 2 (Zr30Ge2O62)", "r²SCAN+rVV10": 20.1, "r²SCAN": 20.4, "PBEsol": 21.3, "LDA": 20.1, "HSE06": 19.6}], "agreement": {"margin": 0.2, "all methods": {"on_each_member's_sign": {"agree": 3, "disagree": 0}, "on_each_pair's_order": {"agree": 2, "disagree": 0, "too_close_to_tell": 1}}, "r²SCAN against r²SCAN+rVV10": {"on_each_member's_sign": {"agree": 3, "disagree": 0}, "on_each_pair's_order": {"agree": 2, "disagree": 0, "too_close_to_tell": 1}, "mean_difference": 0.3, "mean_absolute_difference_as_percent_of_the_mean_size": 1.5, "mean_absolute_difference_in_changes_between_members_as_percent_of_their_mean_size": 0.0}, "PBEsol against r²SCAN+rVV10": {"on_each_member's_sign": {"agree": 3, "disagree": 0}, "on_each_pair's_order": {"agree": 2, "disagree": 0, "too_close_to_tell": 1}, "mean_difference": 1.1, "mean_absolute_difference_as_percent_of_the_mean_size": 5.5, "mean_absolute_difference_in_changes_between_members_as_percent_of_their_mean_size": 40.0}, "LDA against r²SCAN+rVV10": {"on_each_member's_sign": {"agree": 3, "disagree": 0}, "on_each_pair's_order": {"agree": 2, "disagree": 0, "too_close_to_tell": 1}, "mean_difference": 0.0333, "mean_absolute_difference_as_percent_of_the_mean_size": 0.2, "mean_absolute_difference_in_changes_between_members_as_percent_of_their_mean_size": 20.0}, "HSE06 against r²SCAN+rVV10": {"on_each_member's_sign": {"agree": 3, "disagree": 0}, "on_each_pair's_order": {"agree": 2, "disagree": 0, "too_close_to_tell": 1}, "mean_difference": -0.567, "mean_absolute_difference_as_percent_of_the_mean_size": 2.8, "mean_absolute_difference_in_changes_between_members_as_percent_of_their_mean_size": 40.0}}}]}